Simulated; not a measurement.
{"formula": "K3LuSi3O9", "space_group": "Pmn2_1", "property": "spin–orbit splittings at the band edges", "method": {"name": "r²SCAN with spin–orbit coupling", "program": "dft", "known_error": "In our tests on 11 semiconductors with no atom heavier than tellurium, r²SCAN's split-off energies were typically 5% under the measured ones (in Carrier and Wei, arXiv:cond-mat/0403409), while its gaps are usually too narrow, and its spin splittings have had only one test against measurement (Sakano et al., arXiv:1205.3005)."}, "notes": ["The bands, and so the gap, were made self-consistent with spin–orbit coupling, with no atom moved.", "r²SCAN puts lutetium's filled 4f level too high, so it may form the valence top here or mix into it, where a real crystal's doesn't.", "Coordinates of k are in the reciprocal axes of the conventional cell.", "The remaining notes are on the crystal's structure and ground state.", "The gap in r²SCAN is typically 20 to 30% too narrow, by our tests."], "caution": "The crystal's structure or ground state is in some doubt; see the notes after the results.", "structure": {"cell": {"a": 13.76, "b": 5.778, "c": 12.78}, "sites": [["K", "2a", 0, 0.1629, -0.0444], ["K", "2a", 0, 0.175, 0.2113], ["K", "2a", 0, 0.7452, 0.7491], ["K", "2a", 0, 0.8414, 0.5], ["K", "4b", 0.214, 0.6573, 0.2734], ["Lu", "4b", 0.2375, 0.1607, 0.1099], ["Si", "4b", 0.1105, 0.664, 0.0181], ["Si", "4b", 0.1155, 0.3267, 0.5896], ["Si", "4b", 0.2168, 0.1609, 0.3966], ["O", "2a", 0, 0.3872, 0.6012], ["O", "2a", 0, 0.6763, -0.0371], ["O", "4b", 0.1252, 0.8819, 0.0942], ["O", "4b", 0.122, 0.4145, 0.0714], ["O", "4b", 0.1666, 0.5512, 0.6376], ["O", "4b", 0.1407, 0.0851, 0.6456], ["O", "4b", 0.1318, 0.3079, 0.4612], ["O", "4b", 0.1802, 0.6934, 0.913], ["O", "4b", 0.1884, 0.1664, 0.2753], ["O", "4b", 0.2231, 0.9059, 0.4458]], "relaxed_in": "r²SCAN", "starting_structure": "a measured one from the Crystallography Open Database"}, "values": {"r²SCAN_gap_without_the_coupling_eV": 4.47, "r²SCAN_gap_with_the_coupling_eV": 4.2, "valence_top_at": "near k = (0.33, 0.5, 0)", "conduction_bottom_at": "Γ", "valence_spin_splitting_meV": 12, "valence_spin_splitting_coefficient_α_eV_Å": 0.09, "conduction_spin_splitting_meV": 0, "conduction_spin_splitting_coefficient_α_eV_Å": "under 0.05"}, "ground_state": {"method": "r²SCAN", "program": "dft", "energy_above_hull_meV_per_atom": 2, "magnetic_order": "none"}, "notes_on_the_results": {"notes": ["Without the coupling, neither edge is a threefold level that lies clear of the other bands, so no split-off energy is given.", "Spins at the valence edge: the next level's spin isn't opposed to the edge's. The edge and the nearest level with an opposed spin lie 12 meV apart. The edge lies 0.076 Å⁻¹ from the zone-boundary point k = (0.5, 0.5, 0), where time reversal makes them meet, and 3.5 meV higher than the band there. Near that point they part by 2αk, with a linear coefficient α of 0.09 eV Å along [1 0 0] and next to nothing across it. The spins keep mostly to one axis, along [0 1 0]. Their component along it makes up 100% of their squared length, with each direction of k weighted by its splitting squared. Rashba's pattern makes up 50% of the spins' squared length, with the same weights.", "Spins at the conduction edge: the band's two branches lie within 1 meV of each other. Near Γ they have no splitting that is linear in k, or one with a coefficient under 0.05 eV Å.", "The remaining notes are on the crystal's structure and ground state.", "The crystal's relaxation moved far from the starting structure."]}, "run_times": {"this_property": ["r²SCAN+SOC single point with band energies (64 atoms, 8 k-points, with a search for the band edges over many further k-points): 10 min on 16 vCPUs (AMD EPYC)."]}}